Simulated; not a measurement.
{"formula": "Zn8TeSe7", "space_group": "F-43m", "property": "point defect", "of": {"defect": "interstitial H"}, "method": {"name": "DD-RSH-CAM supercell at one k-point, with the atoms relaxed from where r²SCAN left them after a search in PBEsol, and corrected for its size, with r²SCAN's changes of energy in a larger supercell of 128 atoms", "program": "VASP 6.6.1, with our DFT code for the band gap and the permittivities, and pydefect 0.10.1 for the correction", "known_error": "Hydrogen's levels were 0.13 eV from measured ones on average in eight semiconductors; those tests had no larger supercell and no relaxation in the hybrid."}, "notes": ["Only its likeliest places were calculated, so a lower one may have been missed.", "The remaining notes are on the crystal's structure and ground state.", "The gap in r²SCAN is typically 20 to 30% too narrow, by our tests.", "With spin–orbit coupling a gap in r²SCAN is usually too narrow, so it needn't be nearer the real one than the gap without."], "values": {"stable_charges": null, "transition_levels": null}, "structure": {"cell": {"a": 11.449}, "sites": [["Zn", "16e", 0.1299, 0.1299, 0.1299], ["Zn", "16e", 0.6247, 0.6247, 0.6247], ["Te", "4a", 0, 0, 0], ["Se", "4b", 0.5, 0.5, 0.5], ["Se", "24g", 0.5005, 0.25, 0.25]], "relaxed_in": "r²SCAN", "starting_structure": "an ordered model of a disordered alloy, made by putting other elements into a structure from the Materials Project or the Crystallography Open Database and relaxing it with the learned potential PET-OMat"}, "ground_state": {"method": "r²SCAN", "program": "our DFT code", "energy_above_hull_meV_per_atom": 13, "magnetic_order": "none"}, "notes_on_the_results": {"notes": ["Charges from +1 to −1 were calculated, in a supercell of 64 atoms whose images lie 11.4 Å apart. There, at one mean-value k-point, away from Γ, VASP relaxed 21 defect structures with PBEsol, and then, with r²SCAN, the best at each charge that the defect held. A relaxation stops, often at its first step in the second functional, once it is predicted to gain under 4 meV more in the first or 8 meV in the second, and that gain is counted. One that runs out of steps may have up to 50 meV left. The size correction (after Kumagai and Oba) uses a static permittivity of 9.7.", "VASP then relaxed the perfect cell and four of the defect's structures in DD-RSH-CAM, on the same lattice. The perfect cell's atoms moved by up to 0.05 Å, which gained 0.17 eV, and the defect's structures were given the same moves beforehand. The valence-band top is the perfect cell's highest level, moved by r²SCAN's step from its k-point to the true top. The gap of 2.52 eV is DD-RSH-CAM's by our DFT code on r²SCAN's structure, less the 0.18 eV by which relaxing narrowed it at the cell's k-point. These values leave out spin–orbit coupling, which narrows the ground state's gap by 0.16 eV. DD-RSH-CAM's share of exact exchange falls from 100% at short range to 15% at long range, which is the inverse of the crystal's electronic permittivity, and is half way between at 0.4 Å.", "With r²SCAN, VASP also relaxed the states that are stable or nearly so in a larger supercell, of 128 atoms whose images lie 16.2 Å apart, and corrected them likewise. That changed their energies by −0.04 eV at +1, 0.00 eV at 0 and +0.01 eV at −1. DD-RSH-CAM wasn't run in that cell, and its energies at those charges are given the same changes.", "Its levels in DD-RSH-CAM aren't settled, since the perfect crystal itself gains 0.54 eV in that hybrid, on r²SCAN's lattice, by the distortion that the defect sets off.", "Counting from the valence-band top, the study from r²SCAN's energies, in HSE06's gap of 2.1 eV, has (+1/−1) at 1.34 eV. That puts (+1/−1) 0.78 eV below HSE06's conduction-band bottom.", "These further numbers aren't settled. By DD-RSH-CAM's own states, at +1, 0 and −1, (+1/−1) lies 1.00 eV below the conduction-band bottom, and the metastable (+1/0) lies 0.25 eV below the conduction-band bottom."]}, "run_times": {"this_property": ["Our DFT code, r²SCAN DFPT permittivity and Born charges with their ground state (16 atoms, 4×4×4 k-mesh, 4×4×4 k-mesh for the density and further k-points of its own for the field's response): 33 s on 16 vCPUs (AMD EPYC).", "Our DFT code, RPA@r²SCAN dielectric matrix at one q-point with its ground state (16 atoms, 1 k-point, 1,565 empty bands, 150 eV screening cutoff): 30 s on 16 vCPUs (AMD EPYC).", "Our DFT code, DD-RSH-CAM single point (16 atoms, 3×3×3 k-mesh): 50 s on 16 vCPUs (AMD EPYC).", "Our DFT code, DD-RSH-CAM's screened stand-in single point with band energies (16 atoms, 3×3×3 k-mesh, bands at 1 k-point): 68 s on 16 vCPUs (AMD EPYC).", "Our DFT code, r²SCAN single point (16 atoms, 3×3×3 k-mesh): 9 s on 4 vCPUs (Intel Xeon 6975P-C).", "Our DFT code, HSE06 single point with band energies (16 atoms, 3×3×3 k-mesh, bands at 1 k-point): 46 s on 16 vCPUs (AMD EPYC).", "Our DFT code, r²SCAN single point with band energies (16 atoms, 4×4×4 k-mesh, bands at 4 k-points): 11 s on 4 vCPUs (AMD EPYC).", "Our DFT code, r²SCAN DFPT Γ-point phonons, permittivity and Born charges with their ground state (16 atoms, 4×4×4 k-mesh, 4×4×4 k-mesh for the density and further k-points of its own for the field's response): 81 s on 16 vCPUs (AMD EPYC).", "pydefect, finite-size charge corrections, 27 runs: 1 to 4 s each on 4 vCPUs (AMD EPYC), summing to 65 s.", "Its runs, timed or not, include those on the perfect crystal, and the semilocal search for the defect's structures."]}}